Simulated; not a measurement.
{"formula": "Pd2TiIn", "space_group": "Fm-3m", "property": "relaxed structure and ground state", "method": {"name": "BLYP", "program": "dft", "in_general": "The crystal is relaxed with density functional theory in a plane-wave PAW code, using BLYP, a GGA functional, with spin. DFT starts from a learned potential's guess (PET-MAD or PET-OMat) where that lies near the starting structure, and from the starting structure too where the guess goes far. A few collinear magnetic orders are tried wherever a moment survives, and the relaxation keeps the starting symmetry unless such an order lowers it. All this is at 0 K, for perfectly ordered crystals, without zero-point energy, spin–orbit coupling, a Hubbard U or long-range dispersion forces."}, "values": {"volume_Å3_per_atom": 17.68, "density_g_per_cm3": 8.82, "formation_energy_eV_per_atom": -0.504, "band_gap_eV": 0.0, "magnetic_order": "none"}, "structure": {"cell": {"a": 6.564}, "sites": [["Pd", "8c", 0.25, 0.25, 0.25], ["Ti", "4a", 0, 0, 0], ["In", "4b", 0.5, 0.5, 0.5]], "relaxed_in": "BLYP", "starting_structure": "a calculated one from the Materials Cloud three-dimensional crystals database, as copied in the data set Massive Atomic Diversity", "before_relaxation": {"space_group": "Fm-3m", "cell": {"a": 6.359}, "sites": [["Pd", "8c", 0.25, 0.25, 0.25], ["Ti", "4a", 0, 0, 0], ["In", "4b", 0.5, 0.5, 0.5]]}}, "notes_on_the_results": {"notes": ["Relaxed Pd₂TiIn: space group Fm-3m, 4 atoms in the primitive cell, 17.68 Å³ per atom, 8.82 g/cm³", "Neighbours: Pd has 4 In at 2.84 Å, 4 Ti at 2.84 Å and 6 Pd at 3.28 Å. Ti has 8 Pd at 2.84 Å and 6 In at 3.28 Å. In has 8 Pd at 2.84 Å and 6 Ti at 3.28 Å.", "Formation energy: −0.504 eV per atom, from fcc Pd (space group Fm-3m, ferromagnetic in BLYP, unlike the real metal), hcp Ti (space group P6_3/mmc) and tetragonal In (space group I4/mmm).", "Magnetism: no moments. No lower state came from starting with parallel or opposed spins. The first, coarse run had moments, which died in the relaxation.", "Band gap (BLYP): none, so it is a metal. The density of states at the Fermi level, averaged over about 0.1 eV, is 1.01 per eV per atom."]}, "run_times": {"this_calculation": ["BLYP single point, 13 runs: from 3 s (4 atoms, 432 k-points, light settings) to 12 s (8 atoms, 256 k-points, spin-polarised, light settings) on 4 vCPUs (AMD EPYC), summing to 76 s.", "BLYP relaxation, 3 runs (4 atoms): from 7 s (14×14×14 k-mesh, 2 steps) to 10 s (8×8×8 k-mesh, spin-polarised, 5 steps) on 4 vCPUs (AMD EPYC), summing to 27 s.", "BLYP single point with band energies (4 atoms, 9×9×9 k-mesh, bands at 108 k-points): 7 s on 4 vCPUs (AMD EPYC).", "Together these used 7.3 vCPU-minutes."]}}